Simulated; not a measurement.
{"formula": "LaP", "space_group": "P6_3/mmc", "property": "plasma frequency and Fermi velocity", "method": {"name": "r²SCAN+rVV10", "program": "The DFT code and BoltzTraP2 26.3.1", "known_error": "In our tests on 28 metals, its plasma frequencies missed the measured ones by 13% in the median and were mostly too high, most of all in the magnets Fe and FeSn, at 1.7 and 2.6 times the measured."}, "notes": ["BoltzTraP2 interpolated the bands from 364 irreducible k-points. The sums over the Fermi surface are at 300 K, without spin–orbit coupling. The plasma frequency is Drude's, unscreened. All electrons are taken to have one mean free path λ, which isn't calculated. Correlations that make electrons heavier are left out."], "caution": "Some of these results are doubtful; see the notes after them.", "structure": {"cell": {"a": 4.159, "c": 7.28}, "sites": [["La", "2c", "1/3", "2/3", 0.25], ["P", "2a", 0, 0, 0]], "relaxed_in": "r²SCAN+rVV10", "starting_structure": "a calculated one from the Alexandria database"}, "values": {"plasma_frequency_eV": 1.13, "rms_fermi_velocity_1e5_m_per_s": 4.51, "resistivity_times_mean_free_path_1e-16_ohm_m2": 186, "lowest_plasma_frequency_eV": 0.6, "highest_plasma_frequency_eV": 1.77, "resistivity_times_mean_free_path_along_best_axis_1e-16_ohm_m2": 84.2, "resistivity_times_mean_free_path_along_worst_axis_1e-16_ohm_m2": 467}, "ground_state": {"method": "r²SCAN+rVV10", "program": "dft", "energy_above_hull_meV_per_atom": 111, "magnetic_order": "none"}, "notes_on_the_results": {"notes": ["The plasma frequency is 0.60 eV in the ab plane and 1.77 along c, with a root mean square of 1.13. On their own k-mesh, these sums have 0.065 states per eV and atom at the Fermi level.", "The resistivity times λ is 467 × 10⁻¹⁶ Ω m² in the ab plane and 84.2 along c, with a harmonic mean of 186.", "In this method it has few carriers, whose number rests on a slight overlap of the bands, so these figures are only rough.", "The remaining notes are on the crystal's structure and ground state.", "The crystal lies 111 meV per atom above another structure of this formula, a measured one (COD 1538844) in space group Fm-3m."]}, "run_times": {"this_property": ["r²SCAN+rVV10 single point with band energies, 2 runs (4 atoms, 600 k-points): 10 s (bands at 64 k-points) and 11 s (bands at 150 k-points) on 4 vCPUs (Intel Xeon).", "r²SCAN+rVV10 single point with band energies, 3 runs (4 atoms, 600 k-points): from 6 s (bands at 364 k-points) to 10 s (bands at 320 k-points) on 16 vCPUs (Intel Xeon), summing to 24 s.", "BoltzTraP2, band interpolation and Boltzmann transport, 3 runs (4 atoms, 2 bands): from 2 s (64 irreducible k-points) to 2 s (364 irreducible k-points) on 4 vCPUs (AMD EPYC), summing to 6 s.", "Together these used 8.2 vCPU-minutes."]}}